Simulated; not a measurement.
{"formula": "La2Ta3O8S2", "space_group": "Pnnm", "property": "point defect", "of": {"defect": "Cl on O's site", "site": ["O", "8h", 0.0558, 0.3976, 0.2559]}, "method": {"name": "r²SCAN supercell at one k-point, searched from several starting structures in PBEsol, relaxed in VASP, given its energies by single points in our DFT code, corrected for its size, and set against HSE06's band edges", "program": "VASP 6.6.1 for the supercells' structures, with our DFT code for their energies, our DFT code for the band edges and the permittivity, and pydefect 0.10.1 for the correction", "known_error": "Twenty donors' levels were 0.15 eV from measured ones on average, but the seven deeper than 0.1 eV were 0.4 off and the worst 1.4; formation energies were 0.5 eV off for Schottky and Frenkel pairs, nearly all in halides, and a like calculation of neutral oxygen vacancies was 0.8 eV off. All those tests but the oxygen vacancies' had VASP's energies for the supercells, and not our DFT code's. The cells weren't relaxed again in our DFT code, which would usually change the energies only slightly. A capture's relaxation and emission peak are more sensitive to that."}, "notes": ["The remaining notes are on the crystal's structure and ground state.", "The gap in r²SCAN is typically 20 to 30% too narrow, by our tests."], "caution": "Some of these results are doubtful; see the notes after them.", "structure": {"cell": {"a": 9.893, "b": 11.83, "c": 7.657}, "sites": [["La", "4g", 0.2055, 0.3353, 0], ["La", "4g", 0.2713, 0.8449, 0], ["Ta", "4e", 0, 0, 0.287], ["Ta", "8h", 0.1365, 0.5809, 0.2502], ["O", "4g", 0.1332, 0.554, 0], ["O", "4g", 0.3493, 0.0498, 0], ["O", "8h", 0.0558, 0.3976, 0.2559], ["O", "8h", 0.1969, 0.9756, 0.2656], ["O", "8h", 0.2129, 0.7226, 0.25], ["S", "4g", 0.0195, 0.1327, 0], ["S", "4g", 0.4822, 0.6536, 0]], "relaxed_in": "r²SCAN", "starting_structure": "a calculated one from the Materials Project"}, "values": {"host_band_gap_eV": 1.8, "stable_charges": [1, 0], "further_charges_may_be_stable": true, "transition_levels": [{"charges": "+1/0", "above_valence_band_eV": 1.07, "below_conduction_band_eV": 0.73, "kind": "electron localised at the defect"}], "formation_energy_with_fermi_level_at_valence_band_top_eV": {"+1": 1.37, "0": 2.45, "-1": 4.66}, "formation_energy_with_fermi_level_in_mid_gap_eV": 2.27, "growth_for_these_energies": {"favours_the_defect": "most", "chemical_potentials_from_elements_at_0_K_eV": {"Cl": -2.44, "O": -4.29}, "in_equilibrium_with": ["solid LaTa₃O₉ (structure by analogy)", "solid Ta₂S₃ (structure by analogy)", "solid Ta₃S₂ from the Materials Project", "solid La₃TaO₄Cl₆ from the Materials Project"]}, "unpaired_electrons": {"+1": 0, "0": 1}, "capture_of_a_carrier": {"charge_before": 0, "captures": "hole", "zero_phonon_line_eV": 1.07, "relaxation_energy_eV": 0.54, "mean_phonon_energy_meV": 81, "huang_rhys_factor": 6.6, "classical_barrier_to_nonradiative_capture_eV": 0.14, "emission_peak_if_radiative_eV": 0.54, "emission_width_at_300_K_eV": 0.51}}, "ground_state": {"method": "r²SCAN", "program": "our DFT code", "energy_above_hull_meV_per_atom": 0, "magnetic_order": "none"}, "notes_on_the_results": {"notes": ["Charges from +1 to −1 were calculated, in a supercell of 120 atoms whose images lie 12.5 Å apart. There, at one mean-value k-point, away from Γ, VASP relaxed twelve defect structures with PBEsol, and then, with r²SCAN, the best at each charge that the defect held. A relaxation stops, often at its first step in the second functional, once it is predicted to gain under 4 meV more in the first or 8 meV in the second, and that gain is counted. One that runs out of steps may have up to 50 meV left. The size correction (after Kumagai and Oba) uses a static permittivity of 17 to 29 by axis. Of three sites it is on the one that is lowest at a charge of +1, by 0.31 and 1.56 eV in PBEsol. Its other charges were started only there, and on another site its levels may differ. Of the five sites that O has, only three were calculated.", "Aligned by the mean electrostatic potential, HSE06's valence-band top lies 0.32 eV below r²SCAN's, and its conduction-band bottom 0.32 eV above r²SCAN's, whose gap is 1.16 eV with the supercell's settings. These values leave out spin–orbit coupling, which narrows the ground state's gap by 0.02 eV. Unless it is said below, a deep level stays put while those edges move, so its depth changes by that edge's shift.", "The formation energies and levels are from single points in our DFT code with r²SCAN, at the same k-point, on the structures that VASP relaxed: the perfect cell's and the defect's at charges of +1, 0 and −1, and also as the trapped electron distorts it. The elements' energies are our DFT code's too, as the chemical potentials are. The structures, the spins, the orbitals that decide which states count and the relaxation that follows a capture are VASP's. So are r²SCAN's own gap and band edges above, and the energy by which the perfect crystal traps a carrier, which therefore compares only roughly with the energies here.", "At the level (+1/0) the electron is localised on a single Ta (one with 1 Cl and 5 O neighbours). Its energy is taken from the orbital that it fills, in the distorted cell with that orbital empty, since r²SCAN would spread it out, and moves with the conduction-band bottom from r²SCAN to HSE06. It isn't known whether the defect can turn negative, since no starting structure put a second electron into the first one's distortion.", "At a charge of +1, it has 2 Ta at 2.41 to 2.83 Å, 2 La at 2.81 Å and 4 O at 2.90 to 2.93 Å, where O had 2 Ta at 1.92 to 2.31 Å, 2 La at 2.56 to 2.61 Å and 4 O at 2.62 to 3.09 Å, and lies 0.5 Å off the site. At a charge of 0 the defect has the localised electron. 57% of its orbital is on one Ta, with 17% in all on two more Ta nearby. The first Ta's 5 bonds to O, of 1.84 to 2.35 Å, lengthen by between 0.00 and 0.06 Å, and its bond to Cl, of 2.41 Å, shortens by 0.04 Å.", "At a charge of 0 the defect can capture a hole from the valence-band top, which frees 1.07 eV. The atoms then move, by 1.7 amu^½ Å in mass-weighted distance, and give 0.54 eV to phonons, so the emission peaks at 0.54 eV. Of that relaxation, 0.21 eV is the correction for the cell's size, mostly for the ions' polarisation beyond it. The motion and its forces are only those within the cell. By the forces that set off that motion, the phonons' mean energy is 81 meV, and so the Huang–Rhys factor is 6.6. That makes the band 0.49 eV wide at half its height in the cold, and 0.51 eV at 300 K. The two states' parabolas cross 0.14 eV up, which is the classical barrier to capture without light. Any error in HSE06's gap passes into these energies. Stiff modes rule the phonons' mean energy, so the Huang–Rhys factor is a lower bound. The hole is taken from its band's edge, though by this method it first traps itself in this crystal, by at least 0.54 eV, which would lower the zero-phonon line by as much. In our tests in GaN, this method's emission peaks were 0.15 to 0.9 eV too low.", "At a charge of −1 the extra electrons spread widely from each of the search's usual starting structures that settled in PBEsol, whose conduction band lies too low. So four distorted starting structures were relaxed again at a k-point where that band lies 0.07 eV higher. The lowest structure that kept those electrons localised gave no such state back at the usual k-point, with its atoms held. A DX centre isn't ruled out.", "By this method an electron also traps itself in the perfect crystal, by at least 0.30 eV, so no more than the rest of its depth binds it to the defect.", "Cl₂ and O₂ are taken as no richer than at 1000 K and 1 bar, and all else is at 0 K. The supercell's shape and volume were held, and the strain around this Cl reaches its images, so the formation energies may be too high or too low.", "At a charge of −1, where it isn't stable, the last carriers may be the band's own, which only so small a cell holds near the defect. Only the nearest neighbours are listed, so longer bonds may be left out."]}, "run_times": {"this_property": ["Our DFT code, r²SCAN single point (60 atoms, 12 k-points): 35 s on 4 vCPUs (AMD EPYC).", "Our DFT code, HSE06 single point with band energies (60 atoms, 12 k-points, bands at 2 k-points): 12 min on 32 vCPUs (AMD EPYC).", "Our DFT code, r²SCAN single point with band energies (60 atoms, 24 k-points, bands at 4 k-points): 19 s on 16 vCPUs (AMD EPYC).", "Our DFT code, r²SCAN DFPT Γ-point phonons, permittivity and Born charges with their ground state (60 atoms, 24 k-points, further k-points of its own for the field's response): 13 min on 16 vCPUs (Intel Xeon).", "pydefect, finite-size charge corrections, 22 runs: 2 to 5 s each on 4 vCPUs, summing to 55 s.", "Our DFT code, r²SCAN single point, 5 runs (120 atoms, 1 k-point): from 2.0 min (charged cell) to 5.0 min (spin-polarised) on 4 vCPUs (Intel Xeon), summing to 14 min.", "Our DFT code, r²SCAN single point with band energies (60 atoms, 24 k-points, bands at 12 k-points): 74 s on 4 vCPUs (Intel Xeon).", "Its runs, timed or not, include those on the perfect crystal, and any on an element, but not those behind its hull of competing phases."]}}